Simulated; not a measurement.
{"formula": "CrMnFe", "space_group": "I4mm", "property": "relaxed structure and formation energy", "method": {"name": "r²SCAN", "program": "dft", "known_error": "On magnetic metals in our tests, it missed measured formation enthalpies by 0.08 eV per atom and volumes by 2% on average. Its competing phases and elements may have used any of our builds. Put on one zero, their energies agreed within 0.13 meV per atom in nine of ten, but about one magnetic run in fifty ended in another state."}, "notes": ["A learned potential took the relaxation's first steps, and DFT finished it. No distortion of lower symmetry was looked for, except any that an order of spins or orbitals brings, so the crystal may be unstable against one.", "The hull is built from a list of measured and predicted phases of these elements, in the same method. Most of those were relaxed by a learned potential and then loosely by DFT, which in a few left the potential's cell as it was.", "In our tests the cohesive energies of 22 transition metals missed by 0.4 eV per atom on average, and a compound carries its elements' errors in proportion.", "The states at the Fermi level are averaged over about 0.1 eV.", "Our list of phases has no other structure of this formula, so none was compared.", "r²SCAN puts the magnetic metals Cr, Fe and Co too low in energy beside many of their compounds, so one that has been made can seem unstable, most of all where that element is among its competing phases. In our tests, the formation energies of CoSb, Co₂P, Zr₂Co, HfCo₂, FeGe, FeSi and Cr₃Si lay about 0.1 to 0.2 eV per atom above measured ones, but those of Pt's alloys with Cr or Fe (CrPt₃, FePt, FePt₃ and Fe₃Pt) lay about as far below.", "r²SCAN can give a metal moments that are too large, or that the real one lacks, and can choose the wrong order.", "r²SCAN's large moments on Mn made several metals' volumes over 5% too large in our tests."], "values": {"formation_energy_eV_per_atom": 0.095, "energy_above_hull_meV_per_atom": 95, "cohesive_energy_eV_per_atom": 3.7, "band_gap_eV": 0.0, "states_at_fermi_level_per_eV_per_atom": 0.42, "unenhanced_sommerfeld_coefficient_mJ_per_K2_per_mol_of_atoms": 0.99, "density_g_per_cm3": 7.13, "volume_Å3_per_atom": 12.64, "magnetic_order": "ferrimagnetic", "kind_of_order_is_decided_in_this_method": true, "net_moment_μB_per_formula_unit": 3.51, "dimensions_of_bonding": 3, "is_polar": true, "nearest_neighbours_Å": {"Cr–Fe": 2.51, "Cr–Mn": 2.54}, "neighbours": {"Cr": "5 Fe (4 at 2.51 and 1 at 2.98 Å), 5 Mn (4 at 2.54 and 1 at 2.93 Å) and 4 Cr at 2.94 Å", "Mn": "5 Cr (4 at 2.54 and 1 at 2.93 Å), 5 Fe (4 at 2.57 and 1 at 2.88 Å) and 4 Mn at 2.94 Å", "Fe": "5 Cr (4 at 2.51 and 1 at 2.98 Å), 5 Mn (4 at 2.57 and 1 at 2.88 Å) and 4 Fe at 2.94 Å"}, "lowest_mixture_of_other_formulas": [{"formula": "Cr", "share_of_atoms": 0.333}, {"formula": "Fe", "share_of_atoms": 0.333}, {"formula": "Mn", "share_of_atoms": 0.333}], "energy_above_that_mixture_meV_per_atom": 95}, "structure": {"cell": {"a": 2.937, "c": 8.793}, "sites": [["Cr", "2a", 0, 0, 0], ["Mn", "2a", 0, 0, 0.3332], ["Fe", "2a", 0, 0, 0.6609]], "relaxed_in": "r²SCAN", "before_relaxation": {"source": "a calculated one from the Alexandria database", "space_group": "I4mm", "cell": {"a": 2.882, "c": 8.405}, "sites": [["Cr", "2a", 0, 0, 0], ["Mn", "2a", 0, 0, 0.3388], ["Fe", "2a", 0, 0, 0.6636]]}}, "notes_on_the_results": {"notes": ["The formation energy is relative to antiferromagnetic bcc Cr, antiferromagnetic δ-Mn (lower in r²SCAN than its usual form) and ferromagnetic bcc Fe."]}, "run_times": {"relaxation_and_ground_state": ["The learned potential PET-OMat, first guess at the structure, which DFT may not use (3 atoms): 12 s on 4 vCPUs (AMD EPYC).", "r²SCAN single point (3 atoms, 243 k-points, spin-polarised): 10 s on 4 vCPUs (AMD EPYC).", "r²SCAN relaxation (3 atoms, 1,125 k-points, spin-polarised, 6 steps): 19 s on 4 vCPUs (AMD EPYC).", "r²SCAN relaxation, 6 runs (spin-polarised): from 9 s (6 atoms, 504 k-points, 2 steps) to 21 s (3 atoms, 6,561 k-points, 7 steps) on 16 vCPUs, summing to 94 s.", "r²SCAN single point, 19 runs (spin-polarised): from 7 s (3 atoms, 1,125 k-points, light settings) to 27 s (6 atoms, 1,200 k-points) on 4 vCPUs (AMD EPYC), summing to 4.4 min.", "r²SCAN single point with band energies (3 atoms, 6,561 k-points, bands at 545 k-points, spin-polarised): 13 s on 16 vCPUs (AMD EPYC).", "Together these used 49 vCPU-minutes."]}}